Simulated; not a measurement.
{"formula": "PtGeSe", "space_group": "Pca2_1", "property": "point defect", "of": {"defect": "As on Se's site"}, "method": {"name": "r²SCAN supercell at one k-point, searched from several starting structures in PBEsol, corrected for its size, and set against HSE06's band edges", "program": "VASP 6.6.1, with our DFT code for the band edges and the permittivity, and pydefect 0.10.1 for the correction", "known_error": "Twenty-four acceptors' levels were 0.26 eV from measured ones on average, and mostly too deep; formation energies were 0.5 eV off for Schottky and Frenkel pairs, nearly all in halides, and a like calculation of neutral oxygen vacancies was 0.8 eV off."}, "notes": ["Charges from +1 to −1 were calculated, in a supercell of 48 atoms whose images lie 10.5 Å apart. There, at one mean-value k-point, away from Γ, VASP relaxed six defect structures with PBEsol, and then, with r²SCAN, the best at each charge that the defect held. A relaxation stops, often at its first step in the second functional, once it is predicted to gain under 4 meV more in the first or 8 meV in the second, and that gain is counted. One that runs out of steps may have up to 50 meV left. The size correction (after Kumagai and Oba) uses a static permittivity of 23 to 26 by axis.", "This method can miss carriers that trap themselves on low-spin Co in its oxides, so it may miss one on Pt here, and a shallow level may in truth be deep.", "Only the nearest neighbours are listed, so longer bonds may be left out."], "structure": {"cell": {"a": 6.054, "b": 6.111, "c": 6.025}, "sites": [["Pt", "4a", -0.0095, 0.2605, 0], ["Ge", "4a", 0.1177, 0.6253, 0.1212], ["Se", "4a", 0.1166, 0.1368, 0.3886]], "relaxed_in": "r²SCAN", "starting_structure": "a measured one from the Crystallography Open Database"}, "values": {"host_band_gap_eV": 0.85, "stable_charges": [0, -1], "transition_levels": [{"charges": "0/-1", "above_valence_band_eV": 0.01, "below_conduction_band_eV": 0.85, "kind": "shallow acceptor"}], "formation_energy_with_fermi_level_at_valence_band_top_eV": {"0": 0.81, "-1": 0.82}, "formation_energy_with_fermi_level_in_mid_gap_eV": 0.39, "growth_for_these_energies": {"favours_the_defect": "most", "chemical_potentials_from_elements_at_0_K_eV": {"As": -0.36, "Se": -0.79}, "in_equilibrium_with": ["solid PtGeAs (structure by analogy)"]}}, "ground_state": {"method": "r²SCAN", "program": "our DFT code", "energy_above_hull_meV_per_atom": 0, "magnetic_order": "none"}, "notes_on_the_results": {"notes": ["Aligned by the mean electrostatic potential, HSE06's valence-band top lies 0.16 eV below r²SCAN's, and its conduction-band bottom 0.08 eV above r²SCAN's, whose gap is 0.61 eV with the supercell's settings. These values leave out spin–orbit coupling, which hardly changes the ground state's gap. Unless it is said below, a deep level stays put while those edges move, so its depth changes by that edge's shift.", "The level (0/−1) is shallow: no deeper state of its hole was found by a search that began in PBEsol, and a hydrogen-like model with a calculated band mass of 0.32 free-electron masses binds it by under 0.01 eV.", "At a charge of −1, it has 1 Ge at 2.44 Å and 3 Pt at 2.53 to 2.57 Å, where Se had 1 Ge at 2.47 Å and 3 Pt at 2.58 to 2.60 Å.", "With the Fermi level less than 0.04 eV below the conduction-band bottom its energy is below zero, so it would form until it had pushed the Fermi level back.", "The remaining notes are on the crystal's structure and ground state.", "At its size, the gap in r²SCAN is typically 20 to 40% too narrow, by our tests, and can be under half the real one."]}, "run_times": {"this_property": ["Our DFT code, HSE06 single point with band energies (12 atoms, 5×5×5 k-mesh, bands at 6 k-points): 4.4 min on 16 vCPUs (AMD EPYC).", "Our DFT code, HSE06 single point (12 atoms, 5×5×5 k-mesh): 2.8 min on 16 vCPUs (AMD EPYC).", "Our DFT code, r²SCAN single point with band energies (12 atoms, 5×5×5 k-mesh, bands at 4 k-points): 18 s on 4 vCPUs (AMD EPYC).", "Our DFT code, r²SCAN DFPT Γ-point phonons, permittivity and Born charges with their ground state (12 atoms, 96 k-points, 8×8×8 k-mesh for the density and further k-points of its own for the field's response): 3.2 min on 16 vCPUs (AMD EPYC).", "pydefect, finite-size charge corrections, 5 runs: 2 s each on 4 vCPUs (AMD EPYC), summing to 10 s.", "Its runs, timed or not, include those on the perfect crystal, and any on an element, but not those behind its hull of competing phases."]}}